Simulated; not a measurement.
{"title": "BH₂* + H* → BH* + H₂(g), at neighbouring atoms of two dimers in one row (Ge–BH₂ and Ge–H) on otherwise H-covered Ge(001)-2×1", "sort": "elimination from an adsorbed fragment", "process": "epitaxy on Ge from the vapour, or its doping, pretreatment or contamination", "equation": "BH₂* + H* → BH* + H₂(g)", "surface": "H-covered Ge(001)-2×1: rows of dimers, eight to a cell. Each dangling bond bears H, except at the reacting site. The site is neighbouring atoms of two dimers in one row (Ge and Ge), of which the first bears BH₂ and the second H. In the equation, * marks a group on the surface.", "series": [{"series": "elimination from an adsorbed fragment, as the reaction changes (crystal: Ge; face: (001)-2×1; cover of the other sites: H; site: neighbouring atoms of two dimers in one row)", "what_changes": "the reaction", "here": "BH₂* + H* → BH* + H₂(g), at neighbouring atoms of two dimers in one row (Ge–BH₂ and Ge–H)"}, {"series": "elimination from an adsorbed fragment, as the crystal changes (reaction: BH₂* + H* → BH* + H₂(g); face: (001)-2×1; cover of the other sites: H; site: neighbouring atoms of two dimers in one row)", "what_changes": "the crystal", "here": "Ge, at neighbouring atoms of two dimers in one row (Ge–BH₂ and Ge–H)"}, {"series": "elimination from an adsorbed fragment, as the site changes (reaction: BH₂* + H* → BH* + H₂(g); crystal: Ge; face: (001)-2×1; cover of the other sites: H)", "what_changes": "the site", "here": "at neighbouring atoms of two dimers in one row (Ge–BH₂ and Ge–H)"}], "method": {"slab": "The slab has 7 atomic layers, and was built at the bulk's r²SCAN+rVV10 lattice constants. Its lowest two layers are held, as is the underside's ending of H. The top's reconstruction and cover were chosen, and weren't tested against others. For this record DFT relaxed all but the 64 held atoms of the slab's 162 (BGe₁₁₂H₄₉), in a periodic cell of 16.00 by 16.00 Å at 90° (2.56 nm²) that is 25 Å high.", "dft": "Plane-wave PAW DFT in our DFT code, with a cutoff of 510 eV (around which the plane waves fade out), the single k-point (0.25, 0.25), Gaussian smearing of 0.02 eV and a dipole correction. Each gas is one molecule in a box, at the same cutoff. Structures were converged on r²SCAN+rVV10's own forces, to 0.03 eV/Å unless a doubt says otherwise, by our optimiser, in which a learned potential only chooses the next point. Each energy is then a single point with a search for lower electronic states, magnetic ones included. The values in HSE06-D3(BJ), rev-vdW-DF2, RPBE and ωB97M-V are such single points on r²SCAN+rVV10's structures, and not those methods' own minima or saddles. RPBE has no dispersion term, so can put a state that dispersion binds, as it does a large adsorbed molecule, far too high.", "search": "Paths were searched with the potential PET-MAD (PET-MAD-S 1.6, learned from r²SCAN without spin), with D3(BJ) added. From 4 choices of reacting atoms it relaxed 369 poses with the bonds half made, tried to climb from 17 of them to saddles, and drove the bonds from 78 other starts, and found 2 paths, repeats included. The choices were of these sorts: the group's H leaves with the other site's H; the group's H leaves with the other site's H, and its B atom bonds to that site. 2 of the lowest paths were then tried in DFT. A path, or another reaction altogether, may exist.", "zero_point_terms": "They are harmonic, from the vibrations of 10 atoms at and around the reacting bonds, with all the others held. Each is for r²SCAN+rVV10's own states, and needn't suit a method whose value is between others.", "warnings": "The optimiser's points go through the program's interface for dynamics, which can warn of a trajectory's energy whenever the search jumps to an unrelated structure. A real change of electronic state at a given structure shows against its single point, and is then listed as a doubt."}, "known_errors": ["This sort of step hasn't been checked against measurements. Where 17 of our saddles' energies from the gas were set against experiments, mostly for small molecules on silicon and metals, r²SCAN+rVV10 was off by 0.38 eV on average (70% of their mean size), and too low in 16. On the same structures the error was 0.30 eV (55%) in rev-vdW-DF2, 0.28 eV (51%) in RPBE.", "In 94 random steps of this kind, a second search with two to four times the tries found a path more than 0.1 eV lower, or one with no barrier, in 6, where barriers averaged 1.0 eV. Six slower ones hadn't ended, and neither search can find a mechanism that wasn't among its routes.", "On our structures, mostly of non-metals, VASP's single points repeated 133 of r²SCAN+rVV10's barriers to 0.008 eV on average (1% of their mean size), and 159 reaction energies to 0.012 eV (1%). A finer k-mesh moved such values by under 0.01 eV on average (under 1%), and by 0.17 eV at most.", "Energies are electronic ones, extrapolated to no smearing, with no zero-point, thermal or entropy terms and no spin–orbit coupling. They hold for this slab and coverage, and the slab's size wasn't varied for this case."], "doubts": ["Some of these results are doubtful; see the notes after them."], "reacting_bonds": {"where_the_product's_search_began": "the group's H leaves with the other site's H", "bonds_to_form": ["H161–H159"], "bonds_to_break": ["B160–H161", "Ge15–H159"]}, "outcome": "No path for this step was found, so the barrier is unknown. One search ended thus: “The search hadn't ended after 300 DFT calculations.” The product is the lowest that a separate search with the potential found, relaxed by DFT.", "values": [{"quantity": "barrier", "definition": "No path was found.", "eV": null}, {"quantity": "reaction energy"}], "states": {"about": "All of these are r²SCAN+rVV10's, unless a key names another method. An atom's number is its place in the cell, and a bonded neighbour is any atom within about 1.3 times the sum of the covalent radii, which at a saddle can be a mere contact. Energies count from the surface before the step, with any arriving gas far away. Stiff vibrations are the harmonic ones above 1300 cm⁻¹, of the atoms around the reacting bonds alone. Bader's charges are left out where their basins were doubtful, and on a slab with covalent bonds between like atoms, where their signs can mislead. Löwdin's are on another scale, and are too positive by the electrons that their orbitals miss, as their mean shows. A slab's gap and edges are those of the whole thin slab at its k-points, surface states and underside included, so they aren't the material's own. Those points omit Γ, so they can overstate even the slab's gap, and serve only to compare states. Where a molecule has no bound empty level, its LUMO is a state of its box. The dipole is the whole cell's, and is positive where its positive end is on top.", "in_order": [{"state": "the surface before the step", "is": "a minimum", "energy_eV": 0.0, "lengths_Å": {"H161–H159": 3.96, "B160–H161": 1.2, "Ge15–H159": 1.53}, "stiff_vibrations_per_cm": [2053, 2074, 2550, 2675], "bonded_neighbours_Å": {"Ge15": "H159 1.53, Ge31 2.43, Ge27 2.46, Ge16 2.50", "H159": "Ge15 1.53", "B160": "H162 1.19, H161 1.20, Ge11 1.97, Ge27 2.38", "H161": "B160 1.20"}, "loewdin_charges_e": {"Ge15": 0.12, "H159": -0.02, "B160": -0.41, "H161": 0.06, "mean of all atoms": 0.03}, "gap_eV": {"r²SCAN+rVV10": 1.69, "HSE06-D3(BJ)": 2.08}, "band_edges_from_the_vacuum_eV": {"r²SCAN+rVV10": {"highest_filled": -5.17, "lowest_empty": -3.48}, "HSE06-D3(BJ)": {"highest_filled": -5.35, "lowest_empty": -3.27}}, "dipole_e_Å": 0.11}, {"state": "the surface after the step", "is": "a minimum", "stiff_vibrations_per_cm": [2046, 2591], "bonded_neighbours_Å": {"Ge15": "B160 2.06, Ge16 2.49, Ge31 2.54, Ge27 2.59", "B160": "H162 1.20, Ge11 2.06, Ge15 2.06, Ge27 2.18"}, "loewdin_charges_e": {"Ge15": 0.16, "B160": -0.46, "mean of all atoms": 0.03}, "gap_eV": {"r²SCAN+rVV10": 1.53, "HSE06-D3(BJ)": 1.91}, "band_edges_from_the_vacuum_eV": {"r²SCAN+rVV10": {"highest_filled": -5.19, "lowest_empty": -3.65}, "HSE06-D3(BJ)": {"highest_filled": -5.33, "lowest_empty": -3.43}}, "dipole_e_Å": 0.09, "other_bonds_since_the_reactants": "Ge15–B160 formed"}, {"state": "the leaving gas", "is": "a molecule of H₂", "lengths_Å": {"H161–H159": 0.74}, "stiff_vibrations_per_cm": [4432], "bonded_neighbours_Å": {"H159": "H161 0.74", "H161": "H159 0.74"}, "loewdin_charges_e": {"H159": 0.04, "H161": 0.04, "mean of all atoms": 0.04}, "homo_lumo_gap_eV": {"r²SCAN+rVV10": 10.91, "HSE06-D3(BJ)": 11.49}}]}, "structures": {"about": "Positions in Å of the reacting groups and the atoms that hold them, with the vacuum along +z. The slab is periodic in its plane, so two bonded atoms may be printed a cell apart. The minima and saddles are r²SCAN+rVV10's.", "the surface before the step": "Ge11 8.83 7.81 15.47; Ge15 8.75 12.08 15.32; Ge16 11.25 12.01 15.33; Ge27 8.04 10.03 14.17; Ge31 8.12 14.04 14.03; H159 8.23 12.17 16.76; B160 7.52 9.04 16.27; H161 6.37 8.74 16.10; H162 7.85 9.85 17.08", "the surface after the step": "Ge11 8.81 8.20 15.48; Ge15 8.81 11.80 15.48; Ge16 11.29 11.95 15.32; Ge27 8.13 10.00 13.75; Ge31 8.10 13.87 14.20; B160 7.91 10.00 15.92; H162 6.73 10.00 16.14"}, "notes_on_the_results": {"doubts": ["As the surface before the step was relaxed, Ge27–B160 formed, so it may differ from its description."]}, "run_times": ["relaxations with the learned potential PET-MAD and D3(BJ) (162 atoms): 53 s on 8 vCPUs (AMD EPYC).", "search for the step's paths with the learned potential PET-MAD and D3(BJ), 2 runs (162 atoms): 7,498 to 23,390 s each on 16 vCPUs (AMD EPYC, Intel Xeon).", "r²SCAN+rVV10 relaxation in our DFT code, with the learned potential PET-MAD choosing the steps, 3 runs (160 to 162 atoms): 112 to 634 s each on 16 vCPUs (AMD EPYC, Intel Xeon).", "r²SCAN+rVV10 single point in our DFT code, with a search for lower electronic states, 5 runs (160 to 162 atoms): 290 to 1,733 s each on 16 vCPUs (AMD EPYC, Intel Xeon).", "r²SCAN+rVV10 search for saddles and their ends in our DFT code, with the learned potential PET-MAD choosing the steps, 2 runs (162 atoms): 35,488 to 54,156 s each on 16 vCPUs (Intel Xeon).", "search for the lowest product with the learned potential PET-MAD and D3(BJ) (162 atoms): 350 s on 16 vCPUs (AMD EPYC).", "r²SCAN+rVV10 relaxation of a molecule in our DFT code, with the learned potential PET-MAD choosing the steps (2 atoms): 12 s on 8 vCPUs (AMD EPYC).", "r²SCAN+rVV10 single point of a molecule in our DFT code, with a search for lower electronic states (2 atoms): 13 s on 8 vCPUs (AMD EPYC).", "rev-vdW-DF2 single point of a molecule in our DFT code, with a search for lower electronic states (2 atoms): 8 s on 8 vCPUs (AMD EPYC).", "RPBE single point of a molecule in our DFT code, with a search for lower electronic states (2 atoms): 5 s on 8 vCPUs (AMD EPYC).", "HSE06-D3(BJ) single point of a molecule in our DFT code, with a search for lower electronic states (2 atoms): 10 s on 8 vCPUs (AMD EPYC).", "ωB97M-V single point of a molecule in our DFT code, with a search for lower electronic states (2 atoms): 24 s on 8 vCPUs (AMD EPYC).", "rev-vdW-DF2 single point in our DFT code, with a search for lower electronic states, 3 runs (160 to 162 atoms): 229 to 622 s each on 16 vCPUs (Intel Xeon).", "RPBE single point in our DFT code, with a search for lower electronic states, 3 runs (160 to 162 atoms): 196 to 278 s each on 16 vCPUs (AMD EPYC, Intel Xeon).", "HSE06-D3(BJ) single point in our DFT code, with a search for lower electronic states, 3 runs (160 to 162 atoms): 39 to 42 s each on one H100.", "ωB97M-V single point in our DFT code, with a search for lower electronic states, 3 runs (160 to 162 atoms): 116 to 120 s each on one H100.", "r²SCAN+rVV10 force constants by finite differences in our DFT code, 3 runs (160 to 162 atoms): 1,902 to 2,195 s each on 16 vCPUs (AMD EPYC, Intel Xeon).", "r²SCAN+rVV10 force constants by finite differences in our DFT code (2 atoms): 20 s on 8 vCPUs (AMD EPYC)."]}